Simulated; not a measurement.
{"material": "amorphous Si₉₅Ba₅ oxide", "nominal_atomic_percent": {"Ba": 1.69, "O": 66.1, "Si": 32.2}, "how_its_cells_were_made": "The learned potential PET-MAD-S 1.6 cooled 6 melts of about 100 atoms (starting temperature 4300 to 4500 K) at 96 to 99 K/ps, with its pressure corrected to DFT's, to 45% of their starting temperature, and then to 300 K in a few ps. VASP, in r²SCAN+rVV10 without spin, then relaxed each glass's atoms and volume at 0 K. Springs kept the hot anions from pairing. So fast a quench leaves more disorder than a real glass has, and the composition may really crystallise or unmix.", "cell": "Number 6 of 6. One cell's values scatter about the glass's.", "atoms_in_the_cell": {"Ba": 1, "O": 67, "Si": 33}, "structure": {"method": "A learned potential's quench, last relaxed in r²SCAN+rVV10 by our DFT code.", "cubic_cell_side_angstrom": 11.464, "positions_angstrom": {"Ba": [[10.8, 5.37, 7.92]], "O": [[6.48, 1.48, 7.57], [2.14, 0.14, 10.91], [11.17, 5.19, 1.08], [0.5, 9.59, 7.04], [10.35, 1.11, 9.85], [9.47, 1.01, 0.92], [0.96, 0.4, 8.34], [7.58, 2.06, 2.58], [2.92, 8.77, 7.9], [2.76, 5.38, 7.88], [2.09, 11.35, 5.97], [4.42, 0.56, 4.82], [0.94, 1.68, 1.12], [5.67, 3.46, 0.31], [8.31, 3.34, 0.45], [10.91, 0.38, 6.25], [0.17, 0.96, 3.44], [5.22, 5.71, 8.66], [1.31, 7.27, 0.71], [10.99, 7.26, 2.72], [8.62, 10.75, 10.73], [3.28, 2.36, 0.32], [7.23, 5.67, 0.01], [0.7, 7.95, 9.1], [5.04, 2.51, 3.28], [7.01, 9.53, 9.22], [10.02, 2.93, 2.55], [1.91, 9.07, 10.86], [3.07, 6.84, 10.05], [1.43, 10.6, 1.74], [10.47, 2.7, 5.12], [4.35, 9.86, 6.1], [7.61, 6.96, 9.2], [4.82, 3.35, 7.79], [7.35, 6.33, 5.26], [11.19, 2.57, 7.72], [8.82, 1.97, 6.93], [0.95, 3.45, 3.69], [3.82, 7.16, 6.08], [5.57, 8.14, 7.68], [1.65, 5.79, 2.85], [6.9, 3.88, 9.6], [1.28, 7.12, 6.69], [1.23, 2.42, 10.0], [11.16, 10.58, 11.32], [4.83, 1.8, 9.79], [7.09, 8.85, 4.7], [8.1, 8.24, 7.07], [7.74, 8.3, 11.43], [2.3, 5.07, 5.33], [11.29, 5.62, 4.77], [9.05, 5.59, 3.43], [6.98, 2.44, 5.08], [7.02, 7.1, 2.78], [4.0, 0.73, 7.46], [6.69, 4.48, 3.38], [5.13, 0.19, 2.21], [7.39, 9.94, 2.36], [9.67, 6.59, 10.87], [0.68, 5.92, 10.24], [6.1, 10.36, 0.13], [2.75, 1.09, 2.94], [7.16, 4.09, 7.12], [3.72, 4.26, 10.15], [5.22, 9.04, 2.52], [10.27, 4.2, 10.01], [9.56, 7.67, 4.97]], "Si": [[0.77, 11.16, 6.9], [2.6, 6.17, 6.47], [4.2, 8.5, 6.94], [9.93, 0.14, 11.09], [7.04, 8.21, 8.31], [7.07, 4.08, 11.21], [1.91, 1.68, 11.29], [3.66, 5.58, 9.24], [0.17, 1.65, 9.04], [6.04, 4.35, 8.29], [6.71, 8.65, 3.13], [10.35, 1.87, 6.48], [8.85, 2.33, 1.6], [7.34, 2.51, 6.65], [1.55, 7.42, 10.52], [10.23, 6.58, 3.96], [1.33, 0.65, 2.34], [6.58, 2.87, 3.57], [4.42, 2.98, 10.86], [1.34, 8.41, 7.73], [4.99, 1.78, 8.17], [10.79, 5.34, 10.96], [1.3, 10.35, 0.09], [7.48, 5.83, 3.69], [5.9, 10.34, 1.73], [1.21, 4.97, 4.15], [7.38, 9.75, 10.78], [8.09, 6.86, 10.78], [8.02, 7.8, 5.53], [11.12, 2.49, 3.65], [4.31, 1.07, 3.29], [0.57, 6.39, 1.78], [3.71, 11.36, 6.09]]}}, "density": {"method": "The volume that VASP's r²SCAN+rVV10 gave after the learned potential's quench.", "known_error": "It was 4% from the measured density (root mean square) in 45 oxide glasses and dense films.", "g_per_cm3": 2.35}, "thermal_conductivity": {"method": "Calculated by the harmonic theory of Allen and Feldman, in r²SCAN+rVV10 without spin, by our plane-wave PAW DFT code. That relaxed the cell's atoms again at its volume, to 0.003 eV/Å, and found its force constants by perturbation theory, at 500 eV and Γ. They were interpolated to 4×4×4 wavevectors, with the long-ranged forces of the Born charges. A mode's diffusivity sums its couplings to the others by the heat flux, and we gave that sum's delta function a Gaussian's standard deviation of 1.5 meV, which is four spacings of the lower half of the modes. The modes have Bose–Einstein statistics, and the structure is frozen at every temperature. Anharmonicity, the long free paths of sound waves, any electrons' heat and a film's interfaces are left out.", "known_error": "It usually reads low, and it failed its check on films. For about 55 bulk oxide glasses at room temperature, it gave a median 0.8 of the measured value, and 0.65 to 1.1 for eight in ten. About a quarter of those were measured as diffusivities, which we multiplied by our own heat capacities. For 19 oxide and nitride films the median was 0.8 too, but that range was 0.5 to 1.6, and it predicted the changes between one laboratory's films no better than assuming none. In–Zn and In–Ga–Zn oxides read 0.45 to 0.75, and no oxide of Hf or Zr could be checked. Other temperatures are nearly unchecked, and the cold values can be much lower still, as Si₃N₄'s was at 100 K.", "cautions": ["Some of these results are doubtful; see the notes after them."], "at_300_k_w_per_m_k": 0.822, "along_x_y_and_z_at_300_k_w_per_m_k": [0.827, 0.775, 0.864], "by_temperature_w_per_m_k": {"100 K": 0.41, "150 K": 0.566, "200 K": 0.677, "250 K": 0.759, "300 K": 0.822, "400 K": 0.909, "500 K": 0.964, "600 K": 1.0}, "notes_on_the_results": {"cautions": ["In this cell, some interpolated modes away from Γ are imaginary, and are left out."]}}, "dielectric_response": {"method": "Perturbation theory in r²SCAN+rVV10 by our DFT code, on a shifted 2×2×2 mesh, with the ions' part from the harmonic modes at Γ. One soft mode can dominate that part in a cell.", "known_error": "These weren't themselves checked against measurements. In 356 oxide cells both constants were a median 2% above those of a method in VASP, whose static constant erred by about 25% against measured oxides. That one was 1.6 to 1.8 times too high for five of nine films with much La or Zr, and only 0.4 to 0.6 of the four highest measured constants, those of Nb₂O₅, SrTa₂O₆, LaLuO₃ and a bismuth borate.", "electronic_dielectric_constant": 2.18, "static_dielectric_constant": 4.6, "mean_born_charges_e": {"Ba": 2.47, "O": -1.59, "Si": 3.15}}, "run_times": ["r²SCAN+rVV10 relaxation, perturbation theory with a field and Allen–Feldman sums in our DFT code (101 atoms): 503 s on 16 vCPUs (AMD EPYC)."]}